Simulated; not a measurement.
{"formula": "BaYCuSe3", "space_group": "Cmcm", "property": "Seebeck coefficient against doping and temperature", "of": {"carriers": "holes"}, "method": {"name": "Boltzmann equation at a constant relaxation time, on r²SCAN's bands with spin–orbit coupling and without rVV10", "program": "The DFT code and BoltzTraP2 26.3.1", "known_error": "In our only tests with gaps over 1 eV in r²SCAN, on three oxides and TiCoSb, whose gaps reach 2.2 eV, it fell short of all 14 measured coefficients, typically by a third. Our checks add no k-points between the lines that a note describes, so a value can occasionally be off by several times what they show, above all where many bands cross near an edge, as in a supercell."}, "notes": ["Each mass is that of one parabolic band with as many holes and the same conductivity or Seebeck coefficient.", "The values without an axis are for grains of all orientations side by side.", "While one sign of carrier conducts, the coefficient depends on how the relaxation time changes with energy, and not on its length. The second set of values has scattering in proportion to the density of states, which in doped crystals missed measurements by more, nearly always falling short, and sometimes had the wrong sign.", "Doping only moves the Fermi level in the static crystal's bands, which is crude at 10²¹ per cm³. Phonon drag and polarons are left out, and whether the crystal can be so doped or so heated isn't calculated.", "The remaining notes are on the crystal's structure and ground state.", "r²SCAN+rVV10 puts Cu's and Ag's filled d levels too high, so such a compound's gap is typically 0.6 to 1.1 eV too narrow, and can close."], "caution": "Some of these results are doubtful; see the notes after them.", "structure": {"cell": {"a": 4.148, "b": 13.908, "c": 10.591}, "sites": [["Ba", "4c", 0, 0.2538, 0.25], ["Y", "4a", 0, 0, 0], ["Cu", "4c", 0, 0.533, 0.25], ["Se", "4c", 0, 0.9321, 0.25], ["Se", "8f", 0, 0.3648, 0.5616]], "relaxed_in": "r²SCAN+rVV10", "starting_structure": "a calculated one from the Materials Project"}, "values": {"net_doping_per_cm3": [1e+18, 1e+19, 1e+20, 1e+21], "seebeck_coefficient_microvolt_per_K": {"300 K": [451, 260, 120, 46], "600 K": [585, 389, 212, 89], "900 K": [654, 467, 278, 124]}, "seebeck_coefficient_with_scattering_by_density_of_states_microvolt_per_K": {"300 K": [376, 185, 45, 2], "600 K": [484, 289, 114, 16], "900 K": [537, 360, 173, 37]}, "seebeck_coefficient_by_axis_microvolt_per_K": {"a": {"300 K": [439, 248, 106, 51], "600 K": [571, 376, 203, 96], "900 K": [648, 462, 276, 133]}, "b": {"300 K": [464, 274, 127, 42], "600 K": [590, 394, 213, 86], "900 K": [651, 466, 275, 120]}, "c": {"300 K": [467, 277, 138, 43], "600 K": [604, 407, 226, 81], "900 K": [665, 473, 281, 113]}}, "conductivity_over_relaxation_time_1e18_per_ohm_m_s": {"300 K": [0.039, 0.38, 3.1, 20], "600 K": [0.029, 0.29, 2.7, 19], "900 K": [0.024, 0.23, 2.2, 17]}, "conductivity_over_relaxation_time_by_axis_1e18_per_ohm_m_s": {"a": {"300 K": [0.066, 0.63, 4.6, 28], "600 K": [0.045, 0.44, 3.8, 26], "900 K": [0.034, 0.34, 3.2, 24]}, "b": {"300 K": [0.021, 0.2, 1.8, 11], "600 K": [0.017, 0.17, 1.6, 11], "900 K": [0.014, 0.14, 1.3, 9.6]}, "c": {"300 K": [0.03, 0.3, 2.8, 22], "600 K": [0.027, 0.27, 2.6, 20], "900 K": [0.023, 0.22, 2.2, 17]}}, "undoped_seebeck_coefficient_microvolt_per_K": {"600 K": -252, "900 K": -247}, "undoped_seebeck_coefficient_with_scattering_by_density_of_states_microvolt_per_K": {"600 K": -514, "900 K": -482}, "undoped_seebeck_coefficient_by_axis_microvolt_per_K": {"a": {"600 K": -316, "900 K": -310}, "b": {"600 K": -364, "900 K": -318}, "c": {"600 K": -9, "900 K": null}}, "undoped_conductivity_over_relaxation_time_1e18_per_ohm_m_s": {"600 K": 4.5e-05, "900 K": 0.0038}, "undoped_conductivity_over_relaxation_time_by_axis_1e18_per_ohm_m_s": {"a": {"600 K": 7.2e-05, "900 K": 0.0061}, "b": {"600 K": 2.9e-05, "900 K": 0.0025}, "c": {"600 K": 3.2e-05, "900 K": 0.0027}}, "undoped_carriers_of_each_sign_per_cm3": {"600 K": 580000000000000.0, "900 K": 5.4e+16}, "fermi_level_below_the_valence_band_top_eV": {"300 K": [-0.07, -0.01, 0.09, 0.27], "600 K": [-0.21, -0.09, 0.04, 0.25], "900 K": [-0.39, -0.21, -0.02, 0.22]}, "conductivity_mass_in_electron_masses": {"300 K": [0.72, 0.75, 0.92, 1.4], "600 K": [0.96, 0.97, 1.1, 1.5], "900 K": [1.2, 1.2, 1.3, 1.7]}, "seebeck_mass_in_electron_masses": {"300 K": [0.72, 0.74, 0.97, 1.6], "600 K": [1.0, 1.0, 1.1, 1.6], "900 K": [1.2, 1.3, 1.3, 1.6]}, "highest_power_factor_over_relaxation_time_1e10_W_per_m_K2_s": {"300 K": 5.1, "600 K": 16, "900 K": 26}, "doping_at_that_power_factor_per_cm3": {"300 K": 3e+20, "600 K": 5e+20, "900 K": 7e+20}, "seebeck_coefficient_at_that_power_factor_microvolt_per_K": {"300 K": 78, "600 K": 118, "900 K": 146}, "with_a_coefficient_of_at_least_100_microvolt_per_K": {"highest_power_factor_over_relaxation_time_1e10_W_per_m_K2_s": {"300 K": 4.8}, "doping_at_that_power_factor_per_cm3": {"300 K": 2e+20}, "seebeck_coefficient_at_that_power_factor_microvolt_per_K": {"300 K": 101}}, "gap_of_these_bands_eV": 1.17}, "ground_state": {"method": "r²SCAN+rVV10", "program": "dft", "energy_above_hull_meV_per_atom": 0, "magnetic_order": "none"}, "notes_on_the_results": {"notes": ["The undoped crystal's own electrons and holes change the coefficient by 10 μV/K or more up to 10¹⁸ per cm³ at 900 K, and the second set's often at heavier doping and lower temperature too. Those values hang on the gap, and on giving electrons and holes the same relaxation time. r²SCAN usually makes a gap too narrow. HSE06 gives these bands a gap of 1.68 eV.", "The bands have a gap of 1.17 eV, against a gap of 1.22 eV without spin–orbit coupling.", "Within 0.3 eV of their top, the valence bands have maxima at Γ (one valley), at Γ (one valley, 0.10 eV lower) and at Γ (one valley, 0.29 eV lower).", "The sums count the calculated bands' states within 1.2 eV of the band edges, with BoltzTraP2's limit on the Fermi function's argument (fd._FD_XMAX) set to 60. For the second set, our script finds the mean squared velocity at each energy in bins of 0.005 meV, on up to eight randomly shifted k-meshes.", "BoltzTraP2 interpolated the bands from 367 k-points that symmetry leaves distinct, and misses further points near the edges by about 1 meV. The crystal's lattice planes lie up to 10.6 Å apart, so each k-point near a band edge was put on a line of 12 across the zone, at right angles to those planes. As a check, the sums were repeated with lines of half as many, and with a Fourier series that is smoother from one line to the next, each time with other random shifts. That changes the given tables of Seebeck coefficients and conductivities by 5% or less, with a coefficient's size taken as at least 86 μV/K and at most 500. Any that it changes by over 5%, or doesn't give, is null, as is an axis's coefficient wherever its conductivity is. So is any mass or power factor that rests on one, or itself changes by over 10%, or whose best doping isn't settled.", "The undoped values hang on the gap, and the coefficient above all on the assumption that electrons and holes have the same relaxation time. At 600 and 900 K they hold only for a perfect crystal, since a real one's defects can outnumber so few carriers. At 300 K so few carriers cross the gap that they aren't given.", "The highest power factor is sought among the dopings of 10¹⁷ to 10²¹ per cm³ that give the coefficient the carriers' own sign, and leave the Fermi level within 0.5 eV of the gap. At 300 K its coefficient is under 100 μV/K in size, so the carriers' own conduction of heat would leave a poor thermoelectric."]}, "run_times": {"this_property": ["r²SCAN single point, 2 runs (12 atoms): 16 s (144 k-points) and 19 s (48 k-points) on 4 vCPUs (AMD EPYC).", "r²SCAN single point with band energies, 2 runs (12 atoms, 48 k-points): 17 s (bands at 8 k-points) and 29 s (bands at 52 k-points) on 4 vCPUs (AMD EPYC).", "r²SCAN+SOC single point with band energies, 4 runs (12 atoms, 48 k-points): from 27 s (bands at 34 k-points) to 3.1 min (bands at 212 k-points) on 16 vCPUs, summing to 5.4 min.", "BoltzTraP2, band interpolation and Boltzmann transport, 3 runs (12 atoms, 9 bands): from 9 s (367 irreducible k-points) to 12 s (259 irreducible k-points) on 4 vCPUs (Intel Xeon), summing to 32 s.", "BoltzTraP2, band interpolation and search for valleys (12 atoms, 9 bands, 161 irreducible k-points): 1 s on 4 vCPUs (AMD EPYC).", "Together these used 94 vCPU-minutes."]}}